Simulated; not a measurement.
{"formula": "Th2S5", "space_group": "Pbcn", "property": "point defect", "of": {"defect": "S vacancy", "site": ["S", "8d", 0.0978, 0.3986, 0.1506]}, "method": {"name": "HSE06 supercell at one k-point, with the atoms held where r²SCAN left them after a search in PBEsol, and corrected for its size", "program": "VASP 6.6.1, with our DFT code for the band gap and the permittivities, and pydefect 0.10.1 for the correction", "known_error": "Seven anion vacancies' levels were 0.5 eV from measured ones on average."}, "notes": ["The remaining notes are on the crystal's structure and ground state.", "The gap in r²SCAN is typically 20 to 30% too narrow, by our tests."], "caution": "Some of these results are doubtful; see the notes after them.", "values": {"host_band_gap_eV": 2.74, "stable_charges": [2, 0, -2], "transition_levels": [{"charges": "+2/0", "above_valence_band_eV": 0.38, "below_conduction_band_eV": 2.35}, {"charges": "0/-2", "above_valence_band_eV": 2.48, "below_conduction_band_eV": 0.25}]}, "structure": {"cell": {"a": 7.646, "b": 10.226, "c": 7.686}, "sites": [["Th", "8d", 0.2325, 0.1461, 0.0203], ["S", "4c", 0, 0.7517, 0.25], ["S", "8d", 0.0978, 0.3986, 0.1506], ["S", "8d", 0.1381, 0.1082, 0.389]], "relaxed_in": "r²SCAN", "starting_structure": "a calculated one from the Materials Project"}, "ground_state": {"method": "r²SCAN", "program": "our DFT code", "energy_above_hull_meV_per_atom": 0, "magnetic_order": "none"}, "notes_on_the_results": {"notes": ["Charges from +2 to −2 were calculated, in a supercell of 56 atoms whose images lie 10.8 Å apart. There, at one mean-value k-point, away from Γ, VASP relaxed eleven defect structures with PBEsol, and then, with r²SCAN, the best at each charge that the defect held. A relaxation stops, often at its first step in the second functional, once it is predicted to gain under 4 meV more in the first or 8 meV in the second, and that gain is counted. One that runs out of steps may have up to 50 meV left. The size correction (after Kumagai and Oba) uses a static permittivity of 18 to 33 by axis. Of three sites it is on the one that is lowest at a charge of 0, by 0.47 and 2.96 eV in PBEsol. Its other charges were started only there, and on another site its levels may differ.", "VASP then ran HSE06 on five of the defect's structures and on the perfect cell, with the atoms held. Those are the states that were stable in r²SCAN or might become so, and the hybrid hasn't tested any other charge. The valence-band top is the perfect cell's highest level, moved by r²SCAN's step from its k-point to the true top, and the gap of 2.7 eV is HSE06's by our DFT code. These values leave out spin–orbit coupling, which widens the ground state's gap by 0.02 eV.", "As the Fermi level rises through the gap, the defect's charge goes from +2 to 0, then −2. (+2/0) lies 0.38 eV above the valence-band top and 2.35 eV below the conduction-band bottom. It takes more than one electron at once (negative U), and there the charge +1 lies 0.34 eV higher. (0/−2) lies 2.48 eV above the valence-band top and 0.25 eV below the conduction-band bottom. It takes more than one electron at once (negative U), and there the charge −1 lies 0.15 eV higher.", "Counting from the valence-band top, the study from r²SCAN's energies, in the same gap, has (+2/0) at 0.30 eV; (0/−2) at 2.33 eV. Not all of that study's levels are settled.", "At a charge of 0, its nearest S (at first 2.14 Å away) moves about 0.5 Å inwards. At a charge of −2, its nearest S (at first 2.14 Å away) moves about 0.45 Å inwards. At a charge of +2, its nearest S (at first 2.14 Å away) moves by under 0.05 Å on average, and two S have formed a bond of 2.14 Å.", "Much of the conduction-band bottom lies on Th, whose 5f levels r²SCAN misplaces, so the defect's levels are less sure than usual. That near the conduction-band bottom, and at so high a charge, (0/−2) may not lie in the gap at all, given the error of the correction for the cell's size.", "HSE06 often makes so wide a gap too narrow, by a few tenths of an eV or, in the widest, by over 2 eV, so levels may lie further from one edge or both than is given, and one just inside the true gap may be missed."]}, "run_times": {"this_property": ["Our DFT code, r²SCAN single point (28 atoms, 3×3×3 k-mesh): 25 s on 4 vCPUs (Intel Xeon).", "Our DFT code, HSE06 single point with band energies (28 atoms, 3×3×3 k-mesh, bands at 5 k-points): 3.5 min on 32 vCPUs (AMD EPYC).", "Our DFT code, r²SCAN single point with band energies (28 atoms, 32 k-points, bands at 4 k-points): 40 s on 4 vCPUs (Intel Xeon).", "Our DFT code, r²SCAN DFPT Γ-point phonons, permittivity and Born charges with their ground state (28 atoms, 36 k-points, 100-point k-mesh for the density and further k-points of its own for the field's response): 7.6 min on 16 vCPUs (Intel Xeon).", "pydefect, finite-size charge corrections, 16 runs: 1 to 4 s each on 4 vCPUs, summing to 30 s.", "Its runs, timed or not, include those on the perfect crystal, and the semilocal search for the defect's structures."]}}